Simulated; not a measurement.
{"formula": "TiSe3", "space_group": "P2_1/m", "property": "relaxed structure and formation energy", "method": {"name": "r²SCAN+rVV10", "program": "dft", "known_error": "On layered crystals in our tests, it missed measured formation enthalpies by 0.08 eV per atom and volumes by 1.9% on average. Its competing phases and elements may have used one too. Put on one zero, their energies agreed within 0.13 meV per atom in nine of ten, but about one magnetic run in fifty ended in another state."}, "notes": ["A learned potential took the relaxation's first steps, and DFT finished it. No distortion of lower symmetry was looked for, except any that an order of spins or orbitals brings, so the crystal may be unstable against one.", "The hull is built from a list of measured and predicted phases of these elements, in the same method. Most of those were relaxed by a learned potential and then loosely by DFT, which in a few left the potential's cell as it was.", "In our tests the cohesive energies of 22 transition metals missed by 0.4 eV per atom on average, and a compound carries its elements' errors in proportion.", "A label such as Se1 counts that element's sites, in the structure's order.", "The formation energy is relative to ω-Ti (lower in r²SCAN+rVV10 than its usual form) and trigonal Se.", "Our list of phases has no other structure of this formula, so none was compared."], "caution": "Some of these results are doubtful; see the notes after them.", "values": {"formation_energy_eV_per_atom": -0.967, "energy_above_hull_meV_per_atom": 11, "cohesive_energy_eV_per_atom": 4.22, "band_gap_eV": 0.18, "gap_is_direct": false, "least_direct_gap_eV": 0.24, "density_g_per_cm3": 5.44, "volume_Å3_per_atom": 21.75, "magnetic_order": "none", "dimensions_of_bonding": 2, "is_polar": false, "nearest_neighbours_Å": {"Se–Se": 2.32, "Ti–Se": 2.59}, "neighbours": {"Ti": "8 Se at 2.59 to 2.85 Å", "Se1": "1 Se at 2.32 Å and 2 Ti at 2.62 Å", "Se2": "1 Se at 2.32 Å and 2 Ti at 2.64 Å", "Se3": "4 Ti (2 at 2.59, 1 at 2.83 and 1 at 2.85 Å)"}, "shortest_distances_of_other_pairs_Å": {"Ti–Ti": 3.55}, "lowest_mixture_of_other_formulas": [{"formula": "TiSe2", "space_group": "P-3m1", "share_of_atoms": 0.75, "formation_energy_eV_per_atom": -1.304, "structure_is_from": "the Materials Project"}, {"formula": "Se", "share_of_atoms": 0.25}], "energy_above_that_mixture_meV_per_atom": 11}, "structure": {"cell": {"a": 5.328, "b": 3.551, "c": 9.28, "beta": 97.81}, "sites": [["Ti", "2e", 0.2144, 0.25, 0.3443], ["Se", "2e", 0.0465, 0.25, 0.8203], ["Se", "2e", 0.6132, 0.25, 0.8277], ["Se", "2e", 0.7371, 0.25, 0.4504]], "relaxed_in": "r²SCAN+rVV10", "before_relaxation": {"source": "a calculated one from the Alexandria database", "space_group": "P2_1/m", "cell": {"a": 5.348, "b": 3.571, "c": 9.876, "beta": 96.24}, "sites": [["Ti", "2e", 0.2205, 0.25, 0.3523], ["Se", "2e", 0.0316, 0.25, 0.8053], ["Se", "2e", 0.5923, 0.25, 0.8065], ["Se", "2e", 0.7404, 0.25, 0.4533]]}}, "notes_on_the_results": {"notes": ["With a gap as narrow as this crystal's, r²SCAN+rVV10 can put the wrong valley lowest, as it does in Ge.", "Through its 8 Se, Ti shares faces with 2 Ti, edges with 4 Ti, and corners with 2 Ti.", "The strongest bonds, judged by their lengths, form layers, and the shortest contact between those is Se–Se at 3.87 Å.", "No moments survive from a start with parallel spins.", "The band gap is indirect, from Γ to the zone-boundary point k = (0.5, 0, 0). The least direct gap lies at the zone-boundary point k = (0, 0, 0.5). Here k is in the reciprocal axes of the conventional cell.", "In r²SCAN+rVV10, a gap as narrow as this crystal's is often half the real one, or less."]}, "run_times": {"relaxation_and_ground_state": ["The learned potential PET-MAD, first guess at the structure, which DFT may not use (8 atoms): 11 s on 4 vCPUs (Intel Xeon).", "r²SCAN+rVV10 single point, 3 runs (8 atoms): from 7 s (72 k-points, light settings) to 32 s (72 k-points, spin-polarised, light settings) on 4 vCPUs (AMD EPYC), summing to 49 s.", "r²SCAN+rVV10 single point (8 atoms, 256 k-points): 4 s on 16 vCPUs (AMD EPYC).", "r²SCAN+rVV10 relaxation (8 atoms, 120 k-points, 8 steps): 30 s on 4 vCPUs (AMD EPYC).", "r²SCAN+rVV10 relaxation (8 atoms, 224 k-points, 4 steps): 3 s on one H100 GPU.", "r²SCAN+rVV10 single point with band energies, 2 runs (8 atoms, 140 k-points): 10 s (bands at 28 k-points) and 24 s (bands at 190 k-points) on 4 vCPUs.", "Together these used 9.3 vCPU-minutes and 3 s of an H100."]}}